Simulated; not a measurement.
{"formula": "CaIn2O4", "space_group": "Fd-3m", "property": "point defect", "of": {"defect": "In on Ca's site"}, "method": {"name": "DD-RSH-CAM supercell at one k-point, with the atoms held where r²SCAN left them after a search in PBEsol, and corrected for its size", "program": "VASP 6.6.1, with our DFT code for the band gap and the permittivities, and pydefect 0.10.1 for the correction", "known_error": "This sort of defect wasn't checked systematically, but donors' levels deeper than 0.1 eV were 0.4 eV from measured ones on average, and anion vacancies' 0.2 eV."}, "notes": ["Charges from +1 to −1 were calculated, in a supercell of 84 atoms whose images lie 11.4 Å apart. There, at one mean-value k-point, away from Γ, VASP relaxed nine defect structures with PBEsol, and then, with r²SCAN, the best at each charge that the defect held. A relaxation stops, often at its first step in the second functional, once it is predicted to gain under 4 meV more in the first or 8 meV in the second, and that gain is counted. One that runs out of steps may have up to 50 meV left. The size correction (after Kumagai and Oba) uses a static permittivity of 9.3.", "Only the nearest neighbours are listed, so longer bonds may be left out.", "The remaining notes are on the crystal's structure and ground state.", "The gap in r²SCAN is typically 20 to 30% too narrow, by our tests."], "caution": "Some of these results are doubtful; see the notes after them.", "values": {"host_band_gap_eV": 4.94, "stable_charges": [1, 0], "further_charges_may_be_stable": true, "transition_levels": [{"charges": "+1/0", "above_valence_band_eV": 4.89, "below_conduction_band_eV": 0.05, "kind": "shallow donor"}]}, "structure": {"origin_choice": 2, "cell": {"a": 9.28}, "sites": [["Ca", "8a", 0.125, 0.125, 0.125], ["In", "16d", 0.5, 0.5, 0.5], ["O", "32e", 0.264, 0.264, 0.264]], "relaxed_in": "r²SCAN", "starting_structure": "a calculated one from the Materials Project"}, "ground_state": {"method": "r²SCAN", "program": "our DFT code", "energy_above_hull_meV_per_atom": 16, "magnetic_order": "none"}, "notes_on_the_results": {"notes": ["VASP then ran DD-RSH-CAM on three of the defect's structures and on the perfect cell, with the atoms held. Those are the states that were stable in r²SCAN or might become so, and the hybrid hasn't tested any other charge. The valence-band top is the perfect cell's highest level, moved by r²SCAN's step from its k-point to the true top, and the gap of 4.9 eV is DD-RSH-CAM's by our DFT code. DD-RSH-CAM's share of exact exchange falls from 100% at short range to 27% at long range, which is the inverse of the crystal's electronic permittivity, and is half way between at 0.3 Å.", "As the Fermi level rises through the gap, the defect's charge goes from +1 to 0. (+1/0) is shallow: no deeper state of its electron was found, and a hydrogen-like model with a calculated band mass of 0.32 free-electron masses binds it by roughly 0.05 eV. No negative state was found to be stable in the gap (but no starting structure put a second electron into the first one's distortion).", "Counting from the valence-band top, the study from r²SCAN's energies, in HSE06's gap of 3.6 eV, has (+1/0) at 3.40 eV. That puts (+1/0) 0.16 eV below HSE06's conduction-band bottom. That study's energy at a charge of 0 isn't plain r²SCAN's, whose self-interaction tends to spread a carrier. The trapped electron's energy is taken from its orbital, as calculated in the same structure without that carrier. Not all of that study's levels are settled.", "At a charge of +1, it has 4 O at 2.09 Å, where Ca had 4 O at 2.23 Å.", "At a charge of 0, DD-RSH-CAM leaves a force of 0.8 eV/Å, net of any in the perfect cell, on an atom of a localised state that misses being stable by 0.01 eV, so that state might gain up to some tenths of an eV by relaxing.", "At a charge of −1 the extra electrons spread widely from each of the search's usual starting structures that settled in PBEsol, whose conduction band lies too low. So three distorted starting structures were relaxed again at a k-point where that band lies 0.86 eV higher. None gave a settled structure with those electrons localised in the gap. A DX centre isn't ruled out.", "These further numbers aren't settled. Another state at a charge of 0 isn't counted, since a carrier has a wide orbital, which in so small a cell gains too much by exchange with itself. If it is counted, then by DD-RSH-CAM's own states, at +1 and 0, (+1/0) lies 0.17 eV below the conduction-band bottom. The energy of so spread an electron depends on the cell. At its one k-point, the perfect crystal's lowest empty level lies 0.76 eV above the conduction-band bottom, and the electron gains up to 0.45 eV by exchange with itself.", "A shallow level's depth isn't the hybrid's own, since the model takes its mass and permittivity from the study in r²SCAN. In our tests on nine oxides of Zn, Cd or main-group metals, DD-RSH-CAM's gap was always wider than the measured one, by 0.7 eV on average. So this gap may be too wide, and levels may lie nearer one edge or both than is given.", "The remaining notes are on the crystal's structure and ground state.", "The crystal lies 16 meV per atom above another structure of this formula, one built by analogy with a form of SrIn₂O₄, in space group Pnma."]}, "run_times": {"this_property": ["Our DFT code, r²SCAN DFPT permittivity and Born charges with their ground state (14 atoms, 4×4×4 k-mesh, further k-points of its own for the field's response): 9 s on 16 vCPUs (AMD EPYC).", "Our DFT code, RPA@r²SCAN dielectric matrix at one q-point with its ground state (14 atoms, 4 k-points, 833 empty bands, 150 eV screening cutoff): 10 s on 16 vCPUs (AMD EPYC).", "Our DFT code, DD-RSH-CAM single point (14 atoms, 4×4×4 k-mesh): 13 s on 16 vCPUs (AMD EPYC).", "Our DFT code, DD-RSH-CAM's screened stand-in single point with band energies (14 atoms, 4×4×4 k-mesh, bands at 1 k-point): 18 s on 16 vCPUs (AMD EPYC).", "Our DFT code, r²SCAN single point (14 atoms, 4×4×4 k-mesh): 6 s on 4 vCPUs (Intel Xeon).", "Our DFT code, HSE06 single point with band energies (14 atoms, 4×4×4 k-mesh, bands at 1 k-point): 21 s on 16 vCPUs (Intel Xeon).", "Our DFT code, r²SCAN single point with band energies (14 atoms, 5×5×5 k-mesh, bands at 4 k-points): 4 s on 4 vCPUs (Intel Xeon 6975P-C).", "Our DFT code, r²SCAN DFPT Γ-point phonons, permittivity and Born charges with their ground state (14 atoms, 4×4×4 k-mesh, further k-points of its own for the field's response): 55 s on 4 vCPUs (Intel Xeon 6975P-C).", "pydefect, finite-size charge corrections, 13 runs: 2 to 4 s each on 4 vCPUs (AMD EPYC), summing to 38 s.", "Its runs, timed or not, include those on the perfect crystal, and the semilocal search for the defect's structures."]}}